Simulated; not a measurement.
{"formula": "TlCrIrO6", "space_group": "P312", "property": "magnetic ground state among collinear orders", "method": {"name": "r²SCAN", "program": "dft", "known_error": "On oxides and halides that come out as metals without a U in our tests, it told rightly whether a magnet has a net moment or is an antiferromagnet in 25 of 44, and gave moments to 32 of 38 that have no magnetic order. Its competing phases and elements may have used any of our builds. Put on one zero, their energies agreed within 0.13 meV per atom in nine of ten, but about one magnetic run in fifty ended in another state."}, "notes": ["The moments are spins alone, and a site's is that within a sphere whose radius is about 0.4 of its atom's shortest bond. That holds only a third to three quarters of a 4d or 5d ion's spin.", "The values with spin–orbit coupling rest on a further run, with no atom moved and the spins started along c. All the others leave it out.", "The polarisation is averaged over about 0.1 eV.", "Without a U, r²SCAN can turn an insulating oxide or halide with moments into a metal.", "The magnetic orders were compared without spin–orbit coupling, which is strong on Ir, and can change which is lowest.", "r²SCAN can give a metal moments that are too large, or that the real one lacks, and can choose the wrong order."], "caution": "Some of these results are doubtful; see the notes after them.", "values": {"magnetic_order": "ferrimagnetic", "kind_of_order_is_decided_in_this_method": true, "net_moment_μB_per_formula_unit": 0.0, "site_moments_μB": {"Cr": 1.94, "Ir": -0.87, "O": -0.17}, "spin_polarisation_at_fermi_level_percent": 100, "whole_band_gap_of_the_insulating_spin_eV": 1.57, "with_spin_orbit": {"sizes_of_spin_moments_μB": {"Cr": 1.93, "Ir": 0.79, "O": 0.16}, "net_spin_moment_μB_per_formula_unit": 0.19}, "without_it_on_the_same_k_points": {"sizes_of_spin_moments_μB": {"Cr": 1.94, "Ir": 0.87, "O": 0.17}, "net_spin_moment_μB_per_formula_unit": 0.0}, "list_of_orders": [{"order": "the ground state's order (spins opposed in all of the Cr–Ir pairs at 2.95 Å and none of the Cr–Cr pairs at 4.73 Å)", "energy_meV_per_magnetic_atom": -141}, {"order": "spins opposed in all of the Cr–Ir pairs at 2.95 Å and all of the Cr–Cr pairs at 4.73 Å", "energy_meV_per_magnetic_atom": -133}, {"order": "spins opposed in 2/3 of the Cr–Ir pairs at 2.95 Å and none of the Cr–Cr pairs at 4.73 Å", "energy_meV_per_magnetic_atom": -93}, {"order": "parallel spins", "energy_meV_per_magnetic_atom": 0}]}, "structure": {"cell": {"a": 5.09, "c": 4.739}, "sites": [["Tl", "1a", 0, 0, 0], ["Cr", "1d", "1/3", "2/3", 0.5], ["Ir", "1f", "2/3", "1/3", 0.5], ["O", "6l", 0.3657, -0.0035, 0.7219]], "relaxed_in": "r²SCAN", "starting_structure": "a calculated one from the Alexandria database"}, "ground_state": {"method": "r²SCAN", "program": "dft", "energy_above_hull_meV_per_atom": 104}, "notes_on_the_results": {"notes": ["By their coarse meshes of k-points, the list's energies can be several meV off.", "Spins are opposed in all of the Cr–Ir pairs at 2.94 Å.", "This is the lowest state found from 18 collinear starts. The list's distances and energies, per Cr or Ir atom, are from rougher runs with fewer k-points, on the structure relaxed from parallel spins. With the two compared states relaxed and with the full k-points, the lowest of them no longer lies lower. The list leaves out further states, from −86 up.", "It is a half-metal, with its gap in the spin of the negative moments."]}}